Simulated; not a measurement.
{"formula": "NbBr3", "space_group": "P-1", "property": "electric field gradients and quadrupole couplings", "method": {"name": "r²SCAN+rVV10", "program": "dft", "known_error": "In our tests on 74 crystals, 83 quadrupole couplings of various elements lay typically 10% from the measured ones, and within 25% four times in five, though small ones can be far off."}, "notes": ["The gradients are for atoms at rest. Vzz is the tensor's principal value of largest size. A coupling is the size of eQVzz/h, for the isotope's tabulated quadrupole moment Q (Stone, IAEA, INDC(NDS)-0833, 2021). A site's number counts its element's sites in the structure's order."], "caution": "The crystal's structure or ground state is in some doubt; see the notes after the results.", "values": {"sites": {"Nb": {"Vzz_1e21_V_per_m2": -12.5, "asymmetry": 0.44, "isotope": "93Nb", "quadrupole_coupling_size_MHz": 96.9, "highest_NQR_line_MHz": 15.9}, "Br1": {"Vzz_1e21_V_per_m2": -18.0, "asymmetry": 0.73, "Vzz_axis": "at 89° to its shortest bond (to Nb)", "isotope": "79Br", "quadrupole_coupling_size_MHz": 134, "highest_NQR_line_MHz": 73.0}, "Br2": {"Vzz_1e21_V_per_m2": -18.5, "asymmetry": 0.59, "Vzz_axis": "at 89° to its shortest bond (to Nb)", "isotope": "79Br", "quadrupole_coupling_size_MHz": 138, "highest_NQR_line_MHz": 73.1}, "Br3": {"Vzz_1e21_V_per_m2": -18.7, "asymmetry": 0.59, "Vzz_axis": "at 89° to its shortest bond (to Nb)", "isotope": "79Br", "quadrupole_coupling_size_MHz": 140, "highest_NQR_line_MHz": 73.9}}}, "structure": {"cell": {"a": 6.131, "b": 6.136, "c": 7.188, "alpha": 69.07, "beta": 66.68, "gamma": 64.1}, "sites": [["Nb", "2i", 0.1285, 0.1284, 0.0003], ["Br", "2i", 0.0742, 0.75, 0.2872], ["Br", "2i", 0.2411, 0.5624, 0.7796], ["Br", "2i", 0.4276, 0.1007, 0.2228]], "relaxed_in": "r²SCAN+rVV10", "starting_structure": "a calculated one from the Alexandria database"}, "ground_state": {"method": "r²SCAN+rVV10", "program": "dft", "energy_above_hull_meV_per_atom": 53, "magnetic_order": "none"}, "notes_on_the_results": {"notes": ["By Löwdin's projections, Br1's p orbital along the axis of Vzz holds 1.83 electrons, and the two across it 1.66 each on average; Br2's p orbital along the axis of Vzz holds 1.87 electrons, and the two across it 1.72 each on average; Br3's p orbital along the axis of Vzz holds 1.88 electrons, and the two across it 1.72 each on average. These counts move charge from anions to cations, so they compare only between sites with like neighbours, and to about 0.03 electron. In our tests an imbalance of under 0.2 electron followed the gradient poorly.", "The remaining notes are on the crystal's structure and ground state.", "In r²SCAN+rVV10, a gap as narrow as this crystal's is often half the real one, or less."]}, "run_times": {"this_property": ["r²SCAN+rVV10 single point with electric field gradients (8 atoms, 180 k-points): 13 s on 16 vCPUs (Intel Xeon).", "r²SCAN+rVV10 single point (8 atoms, 180 k-points): 8 s on 16 vCPUs (Intel Xeon).", "Together these used 5.6 vCPU-minutes."]}}